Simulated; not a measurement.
{"formula": "LaMn2Si2", "space_group": "I4/mmm", "property": "magnetic moments under pressure", "method": {"name": "r²SCAN, from cells of slightly less and more volume with the shape and atoms relaxed, at 0 K", "program": "dft", "known_error": "In our tests of r²SCAN on three strongly magnetic metals, the net moment's fall with pressure was within 12% of the measured one in two of them, but three times too small in YFe₂, and in 29 crystals whose d ln m/d ln V was 1 or more, another meta-GGA found no magnetic order in half, and typically differed by a factor of two in the rest."}, "notes": ["r²SCAN can give V, Cr or Mn moments that are too large, or that the real metal lacks, and may then make it far too soft. In one test, on ten metals in which a third or more of the atoms were of those elements and had at least 1 μB, three bulk moduli were 24 to 43% below the measured ones, and the rest within 18%.", "The remaining notes are on the crystal's structure and ground state.", "r²SCAN can give a metal moments that are too large, or that the real one lacks, and can choose the wrong order.", "r²SCAN's large moments on Mn made several metals' volumes over 5% too large in our tests."], "caution": "The crystal's structure or ground state is in some doubt; see the notes after the results.", "structure": {"cell": {"a": 4.197, "c": 10.499}, "sites": [["La", "2a", 0, 0, 0], ["Mn", "4d", 0, 0.5, 0.25], ["Si", "4e", 0, 0, 0.3812]], "relaxed_in": "r²SCAN", "starting_structure": "a measured one from the Crystallography Open Database"}, "values": {"log_moment_slope_with_log_volume": 0.69, "hydrostatic_bulk_modulus_GPa": 86.6}, "ground_state": {"method": "r²SCAN", "program": "dft", "energy_above_hull_meV_per_atom": 0, "magnetic_order": "antiferromagnetic"}, "notes_on_the_results": {"notes": ["With 2% less and more volume (steps of 0.02 in ln V), and the shape and atoms relaxed, in the same magnetic order, the pressure changes by +1.80 and −1.66 GPa, which is a bulk modulus of 86.6 GPa. Each 1% of volume changes a by 0.31% and c by 0.38%.", "The integral of the spin density's size, which is 1.66 μB per atom, changes by −1.40% when squeezed and by +1.34% when stretched, so d ln m/d ln V is 0.69.", "The remaining notes are on the crystal's structure and ground state.", "Learned potentials relaxed some other structures of this formula and put them higher, and DFT didn't calculate them, so one may still be lower."]}, "run_times": {"this_property": ["r²SCAN relaxation in a fixed cell, 5 runs (5 atoms, 972 k-points, spin-polarised): from 12 s (1 step) to 18 s (3 steps) on 16 vCPUs (AMD EPYC), summing to 78 s."]}}